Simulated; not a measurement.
{"fragment": "Rh(acac)(cod)", "formula": "RhC13H19O2", "covered_by": "NH*, 6 in the cell, or 3.8 a nm²", "abbreviations": {"acac": "acetylacetonate, C5H7O2", "cod": "1,5-cyclooctadiene, C8H12"}, "face": "Rh(111)", "about": "Part of a network of reactions for the thermal atomic layer deposition of Rh on itself. The slab was cut from the crystal at rev-vdW-DF2's lattice (a = 3.811 Å), and is 6.6 Å thick, with its lowest 50% of atoms held. In rev-vdW-DF2's tests of this slab with Cl, CO and an adatom, a finer k-mesh than the energies' moved an energy of adsorption by up to 0.01 eV (0.6%), a wider cell (where the site was the same) by 0.04 eV (2.1%), and more held layers by 0.06 eV (3.0%), where the percentages are of those energies' mean size. The clean slab has no moment in rev-vdW-DF2, but r²SCAN+rVV10 has a magnetic state that is 3 meV an atom lower, which isn't used.", "method": "Plane-wave PAW DFT in our DFT code. rev-vdW-DF2 made the structures and vibrations, from starts that learned potentials proposed, and r²SCAN+rVV10, optB88-vdW and RPBE are single points on those structures. optB88-vdW is close kin to rev-vdW-DF2, so their agreement shows little. RPBE has no dispersion, so it binds large fragments too weakly, to the slab and to each other. A star marks what is adsorbed. Energies are electronic, with no zero-point energy unless they say so. PET-MAD ran with D3 dispersion. The slab is Rh100, with its lowest 50 atoms held, in a cell of 1.57 nm² by 27.5 Å, with a dipole correction. Its k-mesh is 2×2 shifted for structures and 3×3 for energies, which are extrapolated from a Gaussian smearing of 0.2 eV. Each energy had a search for lower electronic states. rev-vdW-DF2's also tested for a magnet, and the other methods have spin only where it found one. In a bond or a structure the slab's atoms are marked (s) and the layer's (l), and z is from the slab's highest atom under the layer alone. Atoms count as bonded within 1.22 times the sum of their covalent radii plus 0.1 Å, and hollows of different stacking aren't told apart. Wavenumbers are with the slab held still, so by the reduced mass the stretch of a bond to one of its atoms is too low, by up to about half where that atom is much the lighter. The layer is held still too, so the stretch of a heavy atom's bond to one of its light atoms can be several times too low. The layer's copies are spectators, and whatever the equation names is added to them. Every structure has that same count, which stay whole on the slab but are arranged anew, and its energy is taken against the layer alone, as its own search arranged it, which needn't be the lowest way. What is added can squeeze the spectators into the rest of a small cell, which can cost more than on a wide face at this coverage. Only a metal atom that is added, bare or in a complex, may bond to spectators, and not if one of its ligands is their like. Any other bond to one counts as another species, and so as another step. Whether such a layer would form, or last at a process's temperature, isn't tested here.", "the_layer_alone_in_rev-vdW-DF2": {"copies_by_their_bonds": {"N to 3 Rh": 6}}, "known_errors": ["Against 9 binding energies of H, O and small molecules on Ru, Rh and Ir, derived from measurements, the mean absolute error was 0.33 eV (29% of the mean size) in rev-vdW-DF2, 0.49 (43%) in r²SCAN+rVV10, 0.33 (29%) in optB88-vdW and 0.29 (25%) in RPBE. In rev-vdW-DF2, all of them were too strong. RPBE's error is mostly that of NH₃ and two alkanes, which it binds too weakly or not at all. In rev-vdW-DF2, 7 differences between them of over 0.2 eV (0.61 on average) were 25% off, and 100% had the right sign. So rev-vdW-DF2 missed our pass mark (0.2 eV and 25%, with differences under 50% off and 85% right in sign). Trends between faces are barely tested. No measured case had a halogen, a precursor or a large ligand, or was on Mo or a compound.", "In all 26 whole reactions that were checked against tabulated enthalpies (of metal halides, carbonyls and RuO₄), all four methods put the way from the gaseous precursor to the film too far uphill, by a mean 1.6 to 1.9 eV a molecule (47% to 57% of the mean size). Their spread doesn't show this error, and how it's shared among the steps is unknown.", "That check is of clean faces. Among spectators only two values were checked, water's binding among O on Ru and CO's barrier to burning among O on Rh (with 0.44 of a layer, against the measured 0.5), and the mean absolute error was 0.18 eV (20% of the mean size) in rev-vdW-DF2, 0.33 (37%) in r²SCAN+rVV10, 0.18 (21%) in optB88-vdW and 0.27 (30%) in RPBE. These are too few for a pass.", "A lower arrangement may exist. A fragment that is no step's reactant has seldom had such a start.", "Of 161 random states and tops on covered faces, a search twice as long from another seed found one lower by over 0.1 eV for 29 (18%), by 1.12 eV at most, and only a higher one for 25. It found one for 1 of the 2 that had none.", "In 14 random cases with no spin in the narrower cells, VASP's r²SCAN+rVV10 gave the saddles' heights over their two ends within 0.008 eV of this program's on average (1.0% of their mean size), and 0.04 eV at worst."], "search": "The learned potential PET-MAD relaxed 56 starts, and then 96 changes to the lowest. The starts brought the free molecule down onto the layer or into a hole in it, or took its poses from the clean face, so a lower form may lie behind a barrier. Another learned potential relaxed the lowest again. DFT relaxed 5 of the proposed structures.", "reaction": "Rh(acac)(cod)(g) → Rh(acac)(cod)*", "its_energy_eV": {"covered": {"rev-vdW-DF2": -1.92, "r²SCAN+rVV10": -2.59, "optB88-vdW": -2.03, "RPBE": 1.4, "range": "3.99 eV, 201% of their mean size (0.67 eV without RPBE)", "signs": "differ, but only by RPBE's"}, "clean": {"rev-vdW-DF2": -2.69, "r²SCAN+rVV10": -3.38, "optB88-vdW": -2.74, "RPBE": 0.5}}, "rise_from_the_clean_face_eV": {"rev-vdW-DF2": 0.76, "r²SCAN+rVV10": 0.78, "optB88-vdW": 0.71, "RPBE": 0.89, "range": "0.18 eV, 23% of their mean size (0.07 eV without RPBE)", "signs": "agree"}, "entrance": "PET-MAD pressed the molecule through the layer onto the slab and lifted it off in several ways, and DFT relaxed only the highest point of the lowest one or two, with the height of its centre held and springs that keep its bonds from stretching far, which can raise it. A point whose layer then moved by over 0.8 Å is passed over, so the easiest way in may be lower. It lay 2.6 Å from the slab, and at -0.56 eV against the free molecule in rev-vdW-DF2. So no clear barrier over the gas was seen, but the potential may hide one further in.", "in_rev-vdW-DF2": {"bonded": "Rh to 2 Rh; C to 1 Rh (×3); O to 1 Rh (×2)", "bonded_on_the_clean_face": "Rh to 2 Rh; C to 1 Rh (×3); O to 1 Rh (×2)", "bonds_to_the_slab_Å": {"Rh1–Rh(s)": [3.05, 3.06], "C6–Rh(s)": [2.25], "O7–Rh(s)": [2.16], "C8–Rh(s)": [2.17], "C10–Rh(s)": [2.14], "O15–Rh(s)": [2.1]}, "own_bonds_Å": {"C2–C6": 1.51, "Rh1–O7": 2.1, "C6–O7": 1.36, "C6–C8": 1.44, "C8–C10": 1.47, "C10–C11": 1.52, "Rh1–O15": 2.1, "C10–O15": 1.39, "Rh1–C16": 2.11, "Rh1–C18": 2.13, "C16–C18": 1.42, "C18–C20": 1.51, "C20–C23": 1.54, "Rh1–C26": 2.14, "C23–C26": 1.52, "Rh1–C28": 2.11, "C26–C28": 1.41, "C28–C30": 1.51, "C16–C33": 1.52, "C30–C33": 1.54}, "bader_charge_e": -0.49, "bader_charges_e": {"Rh1": 0.65, "C2": 0.03, "C6": 0.52, "O7": -1.03, "C8": -0.09, "C10": 0.46, "C11": 0.03, "O15": -1.0, "C16": -0.08, "C18": -0.09, "C20": 0.04, "C23": 0.04, "C26": -0.09, "C28": -0.07, "C30": 0.06, "C33": 0.05}, "work_function_eV": {"the_layer_alone": 4.21, "with_it": 3.59}, "wavenumbers_cm-1": "48 55 69 80 85 97 119 161 175 181 184 191 225 240 249 264 267 280 291 332 348 372 381 387 414 426 456 482 488 499 524 563 570 655 665 689 768 782 797 811 819 828 851 858 867 875 932 941 960 962 980 992 998 1000 1003 1050 1052 1073 1138 1140 1156 1167 1190 1190 1214 1222 1256 1265 1283 1302 1315 1326 1330 1339 1344 1390 1391 1411 1414 1420 1423 1424 1428 1444 1453 1462 2799 2868 2880 2885 2886 2888 2906 2927 2943 2950 2980 2982 2987 3000 3011 3016 3017 3023 3040", "to_the_nearest_spectators_Å": ["H4–H(l) 2.06", "H14–H(l) 2.55", "H14–H(l) 2.60"], "structure_Å": "Rh1 0.00 0.00 2.64; C2 -1.97 3.56 3.03; H3 -1.96 3.24 4.09; H4 -1.10 4.22 2.87; H5 -2.90 4.12 2.83; C6 -1.84 2.33 2.16; O7 -0.54 1.94 2.05; C8 -3.00 1.48 2.07; H9 -3.90 1.93 2.50; C10 -3.07 0.01 1.97; C11 -3.97 -0.67 2.99; H12 -3.51 -0.58 3.99; H13 -4.09 -1.73 2.74; H14 -4.96 -0.19 3.01; O15 -1.85 -0.64 1.87; C16 1.04 0.84 4.28; H17 0.62 1.84 4.40; C18 1.95 0.63 3.21; H19 2.21 1.49 2.58; C20 2.96 -0.50 3.20; H21 3.74 -0.32 3.97; H22 3.48 -0.46 2.22; C23 2.32 -1.89 3.37; H24 2.83 -2.60 2.69; H25 2.49 -2.28 4.39; C26 0.83 -1.93 3.06; H27 0.55 -2.62 2.25; C28 -0.20 -1.62 3.98; H29 -1.18 -2.06 3.77; C30 -0.02 -1.14 5.41; H31 -0.99 -0.75 5.75; H32 0.21 -2.00 6.07; C33 1.04 -0.05 5.52; H34 2.04 -0.49 5.65; H35 0.85 0.57 6.41; Rh(s) -1.28 -0.24 -0.11; Rh(s) 1.38 -0.13 -0.08; Rh(s) -2.68 2.27 0.08; Rh(s) -0.03 2.16 -0.04; Rh(s) -3.90 -0.14 0.00; H(l) -1.33 6.15 2.20; H(l) -6.73 -1.86 2.24; H(l) -6.74 1.55 2.26"}, "run_times": ["a search for a fragment's layers with the learned potential PET-MAD (162 atoms): 2,649 s on 16 vCPUs (AMD EPYC).", "anneals by molecular dynamics, and relaxations with a learned potential, and not DFT (112 atoms): 134 s on one shared H100.", "relaxations with a learned potential, and not DFT, 2 runs (112 to 147 atoms): 1 to 2 s each on one shared H100.", "rev-vdW-DF2 relaxation of a slab in our DFT code, 9 runs (112 to 147 atoms): 78 to 2,946 s each on 16 vCPUs (AMD EPYC, Intel Xeon).", "rev-vdW-DF2 single point on a slab in our DFT code, with a search for lower electronic states, 5 runs (112 atoms): 47 to 1,248 s each on 16 vCPUs (AMD EPYC, Intel Xeon).", "a search for a fragment's poses with the learned potential PET-MAD (135 atoms): 2,110 s on 16 vCPUs (AMD EPYC).", "a search for a fragment's poses among spectators with the learned potential PET-MAD (147 atoms): 2,399 s on 16 vCPUs (AMD EPYC).", "r²SCAN+rVV10 single point on a slab in our DFT code, with a search for lower electronic states, 4 runs (112 to 147 atoms): 288 to 2,097 s each on 16 vCPUs (AMD EPYC, Intel Xeon).", "optB88-vdW single point on a slab in our DFT code, with a search for lower electronic states, 4 runs (112 to 147 atoms): 104 to 473 s each on 16 vCPUs (AMD EPYC, Intel Xeon).", "RPBE single point on a slab in our DFT code, with a search for lower electronic states, 4 runs (112 to 147 atoms): 88 to 199 s each on 16 vCPUs (AMD EPYC, Intel Xeon).", "a run of our DFT code that needed more memory, 2 runs (147 atoms): 410 to 514 s each on 16 vCPUs (AMD EPYC, Intel Xeon).", "rev-vdW-DF2 single point on a slab in our DFT code, with a search for lower electronic states, 2 runs (147 atoms): 528 to 608 s each on 32 vCPUs (AMD EPYC).", "rev-vdW-DF2 force constants of an adsorbate by finite differences in our DFT code, 6 runs (147 atoms): 1,373 to 1,940 s each on 16 vCPUs (AMD EPYC).", "rev-vdW-DF2 relaxation with a molecule's height held in our DFT code, with the learned potential PET-MAD choosing the steps (147 atoms): 632 s on 16 vCPUs (AMD EPYC)."]}